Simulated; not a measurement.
{"formula": "HfZr6Ti", "space_group": "Amm2", "property": "relaxed structure and formation energy", "method": {"name": "r²SCAN", "program": "dft", "known_error": "On alloys and other crystals with few anions or none in our tests, it missed measured formation enthalpies by 0.05 eV per atom and volumes by 1.5% on average. Its competing phases and elements may have used any of our builds. Put on one zero, their energies agreed within 0.13 meV per atom in nine of ten, but about one magnetic run in fifty ended in another state."}, "notes": ["A learned potential took the relaxation's first steps, and DFT finished it. No distortion of lower symmetry was looked for, except any that an order of spins or orbitals brings, so the crystal may be unstable against one.", "The values with spin–orbit coupling rest on a further run, with no atom moved. All the others leave it out.", "The hull is built from a list of measured and predicted phases of these elements, in the same method. Most of those were relaxed by a learned potential and then loosely by DFT, which in a few left the potential's cell as it was.", "In our tests the cohesive energies of 22 transition metals missed by 0.4 eV per atom on average, and a compound carries its elements' errors in proportion.", "The states at the Fermi level are averaged over about 0.1 eV.", "A label such as Zr1 counts that element's sites, in the structure's order.", "The formation energy is relative to hcp Hf, ω-Zr (lower in r²SCAN than its usual form) and ω-Ti (lower in r²SCAN than its usual form).", "Our list of phases has no other structure of this formula, so none was compared."], "structure": {"cell": {"a": 5.074, "b": 6.413, "c": 11.11}, "sites": [["Hf", "2a", 0, 0, 0], ["Zr", "2b", 0.5, 0, 0.1657], ["Zr", "2b", 0.5, 0, 0.6634], ["Zr", "4d", 0, 0.2486, 0.2491], ["Zr", "4e", 0.5, 0.2462, 0.4185], ["Ti", "2a", 0, 0, 0.4996]], "relaxed_in": "r²SCAN", "before_relaxation": {"source": "a calculated one from the Alexandria database", "space_group": "Amm2", "cell": {"a": 5.087, "b": 6.396, "c": 11.079}, "sites": [["Hf", "2a", 0, 0, 0], ["Zr", "2b", 0.5, 0, 0.1658], ["Zr", "2b", 0.5, 0, 0.6636], ["Zr", "4d", 0, 0.2488, 0.2494], ["Zr", "4e", 0.5, 0.2465, 0.4184], ["Ti", "2a", 0, 0, 0.4995]]}}, "values": {"formation_energy_eV_per_atom": 0.039, "energy_above_hull_meV_per_atom": 51, "cohesive_energy_eV_per_atom": 5.61, "band_gap_eV": 0.0, "states_at_fermi_level_per_eV_per_atom": 0.78, "unenhanced_sommerfeld_coefficient_mJ_per_K2_per_mol_of_atoms": 1.85, "density_g_per_cm3": 7.11, "volume_Å3_per_atom": 22.6, "magnetic_order": "none", "formation_energy_with_spin_orbit_eV_per_atom": 0.038, "band_gap_with_spin_orbit_eV": 0.0, "states_at_fermi_level_with_spin_orbit_per_eV_per_atom": 0.78, "dimensions_of_bonding": 3, "is_polar": true, "nearest_neighbours_Å": {"Zr–Ti": 3.12, "Hf–Zr": 3.13, "Zr–Zr": 3.14}, "neighbours": {"Hf": "10 Zr at 3.13 to 3.22 Å and 2 Ti at 3.21 Å [anticuboctahedron]", "Zr1": "2 Hf at 3.13 Å and 10 Zr at 3.14 to 3.22 Å [anticuboctahedron]", "Zr2": "2 Ti at 3.12 Å and 10 Zr at 3.14 to 3.27 Å [anticuboctahedron]", "Zr3": "8 Zr at 3.14 to 3.22 Å, 2 Hf at 3.19 and 3.22 Å and 2 Ti at 3.21 Å [anticuboctahedron]", "Zr4": "2 Ti at 3.12 Å, 8 Zr at 3.14 to 3.27 Å and 2 Hf at 3.15 Å [anticuboctahedron]", "Ti": "10 Zr (6 at 3.12 and 4 at 3.21 Å) and 2 Hf at 3.21 Å [anticuboctahedron]"}, "lowest_mixture_of_other_formulas": [{"formula": "Zr", "share_of_atoms": 0.5}, {"formula": "HfZr2", "space_group": "P6/mmm", "share_of_atoms": 0.375, "formation_energy_eV_per_atom": -0.03, "structure_is_from": "OQMD"}, {"formula": "Ti", "share_of_atoms": 0.125}], "energy_above_that_mixture_meV_per_atom": 51}, "notes_on_the_results": {"notes": ["No lower state came from starting with parallel or opposed spins."]}, "run_times": {"relaxation_and_ground_state": ["The learned potential PET-MAD, first guess at the structure, which DFT may not use (8 atoms): 12 s on 4 vCPUs (AMD EPYC).", "r²SCAN single point, 17 runs (8 atoms): from 12 s (252 k-points, light settings) to 46 s (192 k-points, spin-polarised, light settings) on 4 vCPUs (AMD EPYC), summing to 9.1 min.", "r²SCAN single point, 5 runs (16 atoms, spin-polarised, light settings): from 23 s (96 k-points) to 40 s (126 k-points) on 16 vCPUs (AMD EPYC), summing to 2.5 min.", "r²SCAN relaxation, 2 runs (8 atoms, 4 steps): 12 s (216 k-points) and 18 s (504 k-points) on 16 vCPUs (AMD EPYC).", "r²SCAN single point with band energies (8 atoms, 252 k-points, bands at 202 k-points): 19 s on 16 vCPUs (AMD EPYC).", "r²SCAN single point with density of states (8 atoms, 150 k-points, 1,200-point k-mesh for the density of states): 12 s on 16 vCPUs (AMD EPYC).", "r²SCAN+SOC single point with density of states (8 atoms, 150 k-points, 1,200-point k-mesh for the density of states): 55 s on 16 vCPUs (AMD EPYC).", "Together these used 1.8 vCPU-hours."]}}